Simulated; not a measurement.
{"formula": "RbSc(SeO3)2", "space_group": "P6_3mc", "property": "an insulator's quasiparticle gap, as photoemission measures it", "method": {"name": "G₀W₀, starting from the crystal as relaxed in r²SCAN", "program": "dft", "settings": {"start": "PBE"}, "as_run": ["G₀W₀ from PBE, by the DFT code, on the structure that r²SCAN relaxed in the DFT code, with the screening's full dependence on frequency and without spin–orbit coupling or phonons."], "by_quantity": ["band gap, least direct gap: G₀W₀ from PBE"], "in_general": "One step of many-body perturbation theory corrects a starting functional's band edges for screened exchange and correlation. Excitons, phonons and spin–orbit coupling, which usually lower absorption edges, are left out. Started from r²SCAN it averaged 0.1 eV above 24 simple solids' measured gaps, and started from HSE06 0.3, scattering by 0.2. From r²SCAN, shallow filled d levels left gaps too narrow, by 1.4 eV in CuCl and 0.5 in ZnO, probably partly because our basis is incomplete. The DFT code calculates the quasiparticle levels. Our own scripts extrapolate them in plane waves and k-points, interpolate the corrections onto the crystal's denser bands, and for heavy atoms may estimate spin–orbit coupling from its effect in r²SCAN.", "caveats": ["One step of GW depends on its start. From PBE it usually leaves gaps too narrow, most with shallow filled d levels, or where it more than doubles PBE's gap."]}, "notes": ["G₀W₀ from PBE, by the DFT code, on the structure that r²SCAN relaxed in the DFT code, with the screening's full dependence on frequency and without spin–orbit coupling or phonons."], "caution": "Some of these results are doubtful; see the notes after them.", "values": {"band_gap_by_G₀W₀_from_PBE_in_eV": 7.13, "least_direct_gap_by_G₀W₀_from_PBE_in_eV": 7.16, "excess_of_the_least_direct_gap_over_the_band_gap_by_G₀W₀_from_PBE_in_eV": 0.04}, "structure": {"cell": {"a": 5.622, "c": 12.263}, "sites": [["Rb", "2b", "1/3", "2/3", 0], ["Sc", "2b", "1/3", "2/3", 0.3092], ["Se", "2a", 0, 0, 0.3441], ["Se", "2b", "1/3", "2/3", 0.6527], ["O", "6c", 0.1559, 0.8441, 0.4084], ["O", "6c", 0.4904, 0.5096, 0.7119]], "relaxed_in": "r²SCAN", "starting_structure": "a measured one from the Crystallography Open Database"}, "notes_on_the_results": {"notes": ["Band gap by G₀W₀: 7.13 eV, indirect, from a point near k = (0.12, 0.04, 0) to M. The least direct gap is 7.16 eV, at Γ. Other k-points, in another valley or along a flat band, lie so near an edge in energy that whether the gap is direct is too close to tell. Taken at face value, the conduction band is 0.01 eV higher at Γ than at M. In r²SCAN the conduction-band bottom is at Γ, where G₀W₀'s band is too near its own bottom to tell which is lower. Here k is in the reciprocal axes of the conventional cell.", "In PBE, G₀W₀'s two edge states lie 4.32 eV apart. With bare exact exchange in place of PBE's exchange and correlation they would lie 15.6 eV apart, so screening takes back 8.5 eV. The quasiparticles' weights Z are 0.77 at the top and 0.78 at the bottom.", "Convergence: 18 k-points, with the screening and the empty bands cut off at 100 eV, give an unconverged 6.91 eV. Extrapolating the mesh, from 9 and 18 points, changes that by 0.00 eV. Extrapolating the basis, by runs with harder PAW files and cutoffs of up to 260 eV on a coarser mesh, and by a remainder that is fitted to higher cutoffs in small cells, changes it by +0.22 eV. An edge lies between the mesh's points, where the correction is interpolated. The numerical error is about ±0.08 eV, mostly from the basis.", "Spin–orbit coupling changes r²SCAN's gap by under 0.02 eV."], "on_the_method": {"caveats": ["An edge lies between the mesh's points, where the correction is interpolated. The numerical error is about ±0.08 eV, mostly from the basis."], "uncertainty_of_the_calculation": {"band gap": "0.08 eV"}}}, "run_times": {"this_calculation": ["G₀W₀@PBE quasiparticle energies with their ground state, 3 runs (20 atoms): from 2.4 min (4 k-points, 850 bands, 100 eV screening cutoff) to 7.1 min (9 k-points, 850 bands, 100 eV screening cutoff) on 4 vCPUs (Intel Xeon), summing to 14 min.", "G₀W₀@PBE quasiparticle energies with their ground state, 3 runs (20 atoms): from 3.1 min (4 k-points, 1,703 bands, 165 eV screening cutoff) to 23 min (4 k-points, 3,283 bands, 260 eV screening cutoff) on 16 vCPUs, summing to 33 min.", "r²SCAN single point with band energies, 2 runs (20 atoms, 32 k-points): 11 s (bands at 1 k-point) and 17 s (bands at 4 k-points) on 4 vCPUs (Intel Xeon).", "r²SCAN+SOC single point with band energies (20 atoms, 32 k-points, with a search for the band edges over many further k-points): 53 s on 16 vCPUs (Intel Xeon).", "Together these used 10 vCPU-hours."]}}